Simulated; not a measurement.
{"property": "XPS core-level shifts at a defect", "host": "Hf₀.₅Zr₀.₅O₂ in hafnia's polar orthorhombic form, with Hf and Zr in alternate (001) planes", "formula": "HfZrO4", "space_group": "Pc", "defect": "Y on a site of Zr next to an interstitial H", "symbol": "Y_Zr–H_i(0)", "charge": 0, "series": ["Core-level shifts of Y in Hf₀.₅Zr₀.₅O₂ in hafnia's polar orthorhombic form, with Hf and Zr in alternate (001) planes", "Core-level shifts of the host's atoms around a guest on a site of Zr next to an interstitial H in Hf₀.₅Zr₀.₅O₂ in hafnia's polar orthorhombic form, with Hf and Zr in alternate (001) planes"], "method": "Every value is calculated by DFT, and not measured, in the plane-wave PAW program VASP 6.6.1. The cell has 144 sites, on a lattice from r²SCAN in our DFT code, with one mean-value k-point, a cutoff of 410 eV and the PAW files H, Hf_sv_GW, O, Y_sv and Zr_sv. The start is the lowest state of this charge in an earlier search of many sites, shapes and spins, in r²SCAN and HSE06. Its relaxation is in the meta-GGA r²SCAN, as a closed shell. That state's bonds, charges and core levels are used to choose at most three atoms, within 5.5 Å of the defect. On that structure, r²SCAN, the screened hybrid HSE06 and the GGA PBEsol give each one's binding energy as the difference of two total energies (ΔSCF), without and with a whole core hole. Its electron leaves the cell, the valence electrons relax, and the atoms and the other core electrons are held. The hole has no spin, and there is no spin–orbit coupling. Such an energy holds a constant of the PAW file, so only its shift is given, from a reference in the same supercell. Our own code aligns each cell with the perfect one by its far atoms' core levels, and takes out the potential of a charged defect's images, as Kumagai and Oba's point charges (Phys. Rev. B 89, 195205) in the crystal's calculated static permittivity. Bader charges are from critic2, with the smooth valence density summed in the whole density's basins, so they can differ from all-electron ones. The warm-ups start from neutral atoms' density, which in a charged cell draws a harmless warning from VASP's mixer (BRMIX).", "definitions": "A positive shift is to a higher binding energy. It's that between two peaks of one sample, with one Fermi level, in the limit of few defects. A defect that moves the Fermi level also moves all the peaks together, which isn't counted. A charged defect's own potential is counted, with no screening by free carriers or by a nearby defect of the other sign. The initial-state part is from the Kohn–Sham core level in the ground state, and the screening part is the rest, which is negative where the electrons screen the hole better than at the reference. The final state is the one that an SCF with a closed shell reached, and there are no satellites, widths or intensities. Few atoms lie beside a dilute defect, so a shift doesn't show that its peak could be seen. A small v is a vacancy.", "lab_check": "This method missed its lab check, whose mark was a mean miss of 25%. On 36 shifts of a host's atom with one or two known bonds changed, r²SCAN's mean miss was 0.63 eV, or 56% of the measured shifts' mean size (59% in HSE06 and 52% in PBEsol). Of the 34 that were measured at 0.3 eV or more, it gave 33 the right sign and 1 almost no shift, but it gave the smaller shift of Si–H in silicon the wrong sign. All are lines of O, C, Si, Ge or As, so no metal's line was checked, and none was measured at a lone defect in a bulk crystal. They are of the same bond at a surface, at an interface or in a film, where its strain, screening and charge differ. Our shift was too large in 13 of the 14 where our defect was charged (mostly O–H), and too small in 15 of the 22 where it was neutral. On 6 shifts between two forms of a guest, mostly in heavily doped or implanted samples, r²SCAN's mean miss was 2.55 eV (89%), with every sign right. Most of that miss is from two shifts in SiO₂ between forms of opposite charge, which it made about 2.5 times too large.", "known_error": "In our tests in r²SCAN, a cell about twice as large moved 35 shifts at 16 charged defects by a mean 0.02 eV (1.5% of their mean size) and at most 0.08, and 12 shifts at 6 neutral ones by a mean 0.04 eV (6%) and at most 0.15, at a deep defect in silicon. A cutoff of 600 eV with harder PAW files for the light elements moved 20 shifts by a mean 0.01 eV (0.7%). Like atoms' core levels in the perfect cells differ by up to 0.04 eV, and mostly by under 0.01, so a shift of under 0.1 eV means little. Searching 61 defects again, with three times the random moves, found a lower state at 7 of their 183 stable charges (4%).", "notes": ["H has no core level."], "lines": [{"line": "Y 3d", "atom": "Y2", "which": "the defect's own Y", "neighbours_in_r²SCAN": "7 O at 2.15 to 2.41 Å and 1 H at 2.42 Å", "Bader_charge_in_r²SCAN_e": 2.23, "against": "the line of Y_Hf(-1) in the same crystal", "shift_eV": {"r²SCAN": 0.24, "HSE06": 0.25, "PBEsol": 0.22}, "agreement_between_methods": "The three methods agree on the sign. They span 0.03 eV, or 13% of their mean size.", "parts_in_r²SCAN_eV": {"initial_state": 0.25, "screening": -0.01}, "alignment_and_images_included_in_r²SCAN_eV": 0.13, "reference_sites_in_r²SCAN": [{"neighbours": "7 O at 2.16 to 2.35 Å", "Bader_charge_e": 2.24}]}, {"line": "O 1s", "atom": "O3", "which": "an O that is bonded to H, and is on or near a site of its own, 1.0 Å from the nearest part of the defect", "neighbours_in_r²SCAN": "1 H at 0.98 Å, 2 Hf at 2.14 to 2.22 Å and 1 Y at 2.41 Å", "Bader_charge_in_r²SCAN_e": -1.36, "against": "the line of O on the same kind of site in the perfect crystal", "shift_eV": {"r²SCAN": 2.37, "HSE06": 2.38, "PBEsol": 2.17}, "shift_from_the_mean_line_of_all_its_sites_eV": {"r²SCAN": 2.15, "HSE06": 2.14, "PBEsol": 1.94}, "agreement_between_methods": "The three methods agree on the sign. They span 0.21 eV, or 9% of their mean size.", "parts_in_r²SCAN_eV": {"initial_state": 1.58, "screening": 0.79}, "alignment_and_images_included_in_r²SCAN_eV": -0.05, "reference_sites_in_r²SCAN": [{"share": 0.25, "neighbours": "2 Hf at 2.12 to 2.24 Å and 2 Zr at 2.15 to 2.26 Å", "Bader_charge_e": -1.34, "shift_from_the_mean_eV": 0.21}, {"share": 0.25, "neighbours": "2 Hf at 2.13 to 2.25 Å and 2 Zr at 2.13 to 2.26 Å", "Bader_charge_e": -1.34, "shift_from_the_mean_eV": 0.23}, {"is_this_atom's": true, "share": 0.25, "neighbours": "2 Hf at 2.04 to 2.13 Å and 1 Zr at 2.17 Å", "Bader_charge_e": -1.32, "shift_from_the_mean_eV": -0.22}, {"share": 0.25, "neighbours": "2 Zr at 2.04 to 2.16 Å and 1 Hf at 2.13 Å", "Bader_charge_e": -1.32, "shift_from_the_mean_eV": -0.22}]}, {"line": "O 1s", "atom": "O5", "which": "of the O at and around the defect, the one with the largest negative initial-state shift, which is on or near a site of its own, 2.1 Å from the nearest part of the defect", "neighbours_in_r²SCAN": "1 Hf at 2.06 Å, 1 Zr at 2.08 Å and 1 Y at 2.15 Å", "Bader_charge_in_r²SCAN_e": -1.34, "against": "the line of O on the same kind of site in the perfect crystal", "shift_eV": {"r²SCAN": -0.29, "HSE06": -0.31, "PBEsol": -0.28}, "shift_from_the_mean_line_of_all_its_sites_eV": {"r²SCAN": -0.51, "HSE06": -0.54, "PBEsol": -0.5}, "agreement_between_methods": "The three methods agree on the sign. They span 0.03 eV, or 10% of their mean size.", "parts_in_r²SCAN_eV": {"initial_state": -0.38, "screening": 0.09}, "alignment_and_images_included_in_r²SCAN_eV": -0.05, "reference_sites_in_r²SCAN": [{"share": 0.25, "neighbours": "2 Hf at 2.12 to 2.24 Å and 2 Zr at 2.15 to 2.26 Å", "Bader_charge_e": -1.34, "shift_from_the_mean_eV": 0.21}, {"share": 0.25, "neighbours": "2 Hf at 2.13 to 2.25 Å and 2 Zr at 2.13 to 2.26 Å", "Bader_charge_e": -1.34, "shift_from_the_mean_eV": 0.23}, {"share": 0.25, "neighbours": "2 Hf at 2.04 to 2.13 Å and 1 Zr at 2.17 Å", "Bader_charge_e": -1.32, "shift_from_the_mean_eV": -0.22}, {"is_this_atom's": true, "share": 0.25, "neighbours": "2 Zr at 2.04 to 2.16 Å and 1 Hf at 2.13 Å", "Bader_charge_e": -1.32, "shift_from_the_mean_eV": -0.22}]}], "structure_in_r²SCAN": {"shape": "One H lies between the sites, with 1 O at 0.98 Å. One Y lies on a 7-fold site of Zr, with 7 O at 2.15 to 2.41 Å and 1 H at 2.42 Å. Those two atoms are 2.42 Å apart.", "largest_force_eV_per_Å": 0.03, "triplet_above_the_closed_shell_at_this_structure_and_k_point_eV": 4.63, "nearest_and_most_shifted_atoms": {"columns": "atom, x, y and z (Å from the defect's middle), Bader charge (e), and initial-state shift (eV; Hf 4f, O 1s and Y 3d) from its own site in the perfect crystal, or for one of the defect's own atoms from its reference", "rows": ["H1 0.118 0.218 1.185 +0.64 –", "Y2 -0.117 -0.218 -1.185 +2.23 +0.25", "O3 -0.638 0.789 0.948 -1.36 +1.58", "O4 1.273 -1.192 0.268 -1.36 -0.16", "O5 0.756 1.630 -1.847 -1.34 -0.38", "O6 1.886 1.490 0.757 -1.34 +0.06", "O7 -1.282 -1.663 -2.425 -1.36 -0.28", "O8 -1.980 0.833 -1.857 -1.32 -0.21", "O9 1.500 -1.261 -2.402 -1.34 -0.09", "O10 -1.433 -1.558 0.242 -1.35 -0.16", "O11 1.426 -1.150 2.746 -1.34 -0.04", "Hf12 0.249 2.656 1.500 +2.65 +0.10", "O13 0.696 1.541 3.286 -1.33 -0.01", "O14 -1.189 -1.552 2.742 -1.34 -0.02", "Hf15 -2.518 -0.254 1.507 +2.65 +0.03", "Hf16 2.844 -0.206 1.453 +2.65 -0.03", "O17 1.445 3.898 2.729 -1.33 +0.20", "O18 -3.840 -1.204 2.750 -1.33 +0.14"]}, "references": {"Y_Hf(-1)": "One Y lies on a 7-fold site of Hf, with 7 O at 2.16 to 2.35 Å."}, "primitive_cell_Å": ["0.0000 5.0511 0.0000", "-0.0077 0.0000 5.0781", "5.2654 0.0000 -0.0080"], "supercell_matrix": [[-2, 1, -1], [1, -2, -1], [-1, -2, 1]], "nearest_image_Å": 12.5}, "run_times": ["r²SCAN relaxation in VASP, with core levels and a triplet's single point, 2 runs (144 to 145 atoms): 928 to 1,009 s each on 16 vCPUs (AMD EPYC, Intel Xeon).", "r²SCAN relaxation of the perfect cell in VASP, with core levels (144 atoms): 748 s on 16 vCPUs (AMD EPYC).", "r²SCAN single point in VASP, and its Bader charges in critic2, 3 runs (144 to 145 atoms): 177 to 256 s each on 16 vCPUs (AMD EPYC, Intel Xeon).", "r²SCAN single points without a core hole and with each, in VASP, from a semilocal warm-up, 3 runs (144 to 145 atoms): 1,071 to 1,702 s each on 16 vCPUs (AMD EPYC).", "HSE06 single point without a core hole, in VASP, from a semilocal warm-up, 3 runs (144 to 145 atoms): 1,276 to 1,587 s each on 16 vCPUs (AMD EPYC, Intel Xeon).", "HSE06 single point with a core hole, in VASP, from a semilocal warm-up, 8 runs (144 to 145 atoms): 953 to 1,952 s each on 16 vCPUs (AMD EPYC, Intel Xeon).", "PBEsol single points without a core hole and with each, in VASP, from a semilocal warm-up, 3 runs (144 to 145 atoms): 399 to 653 s each on 16 vCPUs (AMD EPYC, Intel Xeon).", "PBEsol single point without a core hole, in VASP, from a semilocal warm-up (144 atoms): 122 s on 16 vCPUs (AMD EPYC)."]}